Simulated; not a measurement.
{"formula": "Sr2NiSi", "space_group": "Amm2", "property": "Bader charges", "method": {"name": "r²SCAN, with Bader's analysis of the density", "program": "our DFT code", "known_error": "In our tests on over 100 crystals, our DFT code's and VASP's mean charges of an element differed by 0.01 e in the median, and by about 0.3 e at most, in perchlorates, where our DFT code's match a calculation with all the electrons."}, "notes": ["A Bader charge is not an oxidation state: in a salt it's usually smaller, and in an alloy it also counts how the atoms share the space.", "Our own script averages the atoms' charges, and gives any maximum of the density on a bond between two like atoms of a non-metal or metalloid to those atoms.", "Electrons between the atoms, as in an electride, count as an atom's unless the density has a maximum there."], "caution": "The crystal's structure or ground state is in some doubt; see the notes after the results.", "structure": {"cell": {"a": 4.356, "b": 4.935, "c": 10.107}, "sites": [["Sr", "2a", 0, 0, 0], ["Sr", "2b", 0.5, 0, 0.3016], ["Ni", "2a", 0, 0, 0.6767], ["Si", "2b", 0.5, 0, 0.6213]], "relaxed_in": "r²SCAN", "starting_structure": "a calculated one from the Alexandria database"}, "values": {"mean_charges_e": {"Sr": 1.26, "Ni": -1.24, "Si": -1.27}, "mean_basin_volumes_Å3": {"Sr": 22.7, "Ni": 29.1, "Si": 34.1}}, "ground_state": {"method": "r²SCAN", "program": "our DFT code", "energy_above_hull_meV_per_atom": 99, "magnetic_order": "antiferromagnetic", "kind_of_order_is_decided_in_this_method": false}, "notes_on_the_results": {"notes": ["The remaining notes are on the crystal's structure and ground state.", "Another structure of this formula, one from Alexandria in space group R3m, lies 49 meV per atom below the crystal.", "The magnetic order is undecided, since the lowest states are too close to rank with confidence. Only some starts reach its moments, and DFT often gives such a metal moments that the real one lacks, so this one's may not be real."]}, "run_times": {"this_property": ["Our DFT code, r²SCAN single point with Bader charges (8 atoms, 1,024 k-points, spin-polarised): 4.1 min on 16 vCPUs (Intel Xeon)."]}}